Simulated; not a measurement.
{"formula": "LiRhF6", "space_group": "R-3", "property": "altermagnetism and spin splitting", "method": {"name": "r²SCAN", "program": "dft", "known_error": "Its classing of a given order agreed with a second analysis for all 137 antiferromagnets in our tests, so it is as sure as the calculated order and structure."}, "notes": ["These values belong to the calculated collinear order, which may well not be the real one, and another order would have others.", "The remaining notes are on the crystal's structure and ground state.", "r²SCAN can choose the wrong magnetic order, or give one to a crystal that really has none."], "caution": "The crystal's structure or ground state is in some doubt; see the notes after the results.", "structure": {"cell": {"a": 4.96, "c": 13.51}, "sites": [["Li", "3a", 0, 0, 0], ["Rh", "3b", 0, 0, 0.5], ["F", "18f", 0.0154, 0.3741, 0.2472]], "relaxed_in": "r²SCAN", "starting_structure": "a measured one from the Crystallography Open Database"}, "values": {"is_altermagnet": false, "largest_spin_moment_within_a_sphere_μB": 0.99}, "ground_state": {"method": "r²SCAN", "program": "dft", "energy_above_hull_meV_per_atom": 0, "magnetic_order": "antiferromagnetic"}, "notes_on_the_results": {"notes": ["In the calculated order, spins are opposed in 2/3 of the Rh–Rh pairs at 4.96 Å and in 2/3 at 5.34 Å. The real crystal's pattern can be another.", "It isn't an altermagnet, since a translation takes one spin's atoms to the other's, which makes the two spins' bands the same at every k-point. None of the orders that were searched is one.", "The remaining notes are on the crystal's structure and ground state.", "In its magnetic order, a distortion strains the crystal by up to 0.8% and shifts atoms by up to 0.02 Å, which is averaged out in the structure that is given.", "Without a U, the gap in r²SCAN of a compound with moments on an open d shell can be several times too narrow.", "The ground state leaves out spin–orbit coupling, which is strong on Rh, and can change or remove the moments, and with them the order and any gap."]}}